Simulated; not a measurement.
{"formula": "Sc5HfRh6", "space_group": "Cmmm", "property": "optical response and colour of a metal", "method": {"name": "r²SCAN", "program": "dft", "known_error": "In our tests on 21 metals, its reflectance near 633 nm missed the measured one by 4 percentage points in the median, but by 19 to 28 in copper, TiN and AuAl₂, and in an earlier test by 38 in VN."}, "notes": ["The spectrum is that of independent particles, without local fields or spin–orbit coupling. The free electrons' damping isn't calculated, but taken as 0.1 eV. The transitions between bands are smeared by 0.1 eV, and their lifetimes, which would smooth peaks and dips, are left out.", "A reflectance is a flat surface's at normal incidence, and the colour is that of its mirror reflection in daylight. They and ε are means over polarisations. The film is free-standing and has that mean ε, and the sunlight is AM1.5G. The sphere is far smaller than the wavelength, and a value for a range is a mean over photon energy. The dip is the lowest clear local minimum from 390 to 750 nm, and its place is only rough.", "The lowest plasmon is taken as the first energy at which ε₁ rises through zero with an ε₂ under 2, or under 5 if that zero is sharp. The strongest peak of energy loss can lie far higher. Over 8 eV ε₁ often grazes zero, so the plasmon can be many eV wide, and another zero could have counted. Its energy hasn't been tested against measurement."], "values": {"unscreened_plasma_energy_of_free_electrons_eV": 4.74, "least_unscreened_plasma_energy_over_polarisations_eV": 4.68, "polarisation_of_plasmon_and_onset": "none, as they are those of the mean ε", "lowest_plasmon_eV": 11.4, "interband_onset_eV": null, "reflectance_percent": {"450 nm": 31, "550 nm": 40, "633 nm": 55, "650 nm": 57}, "permittivity_at_633_nm": {"ε1": -4.8, "ε2": 11}, "dip_in_reflectance": {"wavelength_nm": 420, "reflectance_percent": 29}, "interband_ε2": {"0.5 eV": 54, "0.75 eV": 34, "1 eV": 29, "1.25 eV": 22, "1.5 eV": 16, "2 eV": 10, "3 eV": 6.5, "5 eV": 14}, "plasmonic_quality_−ε1/ε2_at_633_nm": 0.44, "colour_CIELAB": {"L*": 71, "a*": 10, "b*": 14, "C*": 17}, "sunlight_absorbed_by_an_opaque_piece_percent": 44, "daylight_through_a_10_nm_film_percent": 46, "width_of_hyperbolic_range_eV": 0.0, "absorption_of_a_small_sphere_in_water_um2_per_um3": {"400 to 700 nm": 21, "700 to 1350 nm": 6.6}, "mean_interband_ε2_from_800_to_2500_nm": 29}, "structure": {"cell": {"a": 4.549, "b": 13.646, "c": 6.456}, "sites": [["Sc", "2a", 0, 0, 0], ["Sc", "4i", 0, 0.3332, 0], ["Sc", "4j", 0, 0.3316, 0.5], ["Hf", "2d", 0, 0, 0.5], ["Rh", "4l", 0, 0.5, 0.2542], ["Rh", "8n", 0, 0.1648, 0.2509]], "relaxed_in": "r²SCAN", "starting_structure": "a calculated one from the Alexandria database"}, "ground_state": {"method": "r²SCAN", "program": "dft", "energy_above_hull_meV_per_atom": 0, "magnetic_order": "none"}, "notes_on_the_results": {"notes": ["The free electrons' plasma energy is 4.74 eV (4.8 along a, 4.7 along b and 4.7 along c). The mean ε₁ first rises through zero at 2.29 eV, but with an ε₂ of 7.6 that is too damped to count as a plasmon. The lowest zero that is sharp, or has little loss, is the plasmon at 11.40 eV.", "Up to 8 eV, the mean ε₂ of the transitions between bands has a local peak of 25 at 4.4 eV. It is already over 1 at 0.3 eV, the lowest energy that is looked at, so no onset is given. A clear window, in which it stays under 1 just above the plasmon, is looked for only where the plasmon lies under 5 eV.", "Between 0.5 and 5 eV, a small sphere of it in water absorbs with its most prominent peak at 2.24 eV, where its cross-section for each volume is 27 μm² per μm³ and ε is −0.86 + 7.9i. By 5 eV that cross-section has risen further, to 37. The sphere's plasmon needs ε₁ near −3.5 and a small ε₂."]}, "run_times": {"this_property": ["r²SCAN single point with independent-particle optics (12 atoms, 320 k-points, 80-point k-mesh for the optics, 214 bands, k·p interpolation between the k-points): 3.0 min on 4 vCPUs (AMD EPYC)."]}}